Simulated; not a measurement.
{"material": "amorphous Zr₅₀La₃₈Si₁₂ oxide", "nominal_atomic_percent": {"La": 13.52, "O": 64.41, "Si": 4.27, "Zr": 17.79}, "how_its_cells_were_made": "The learned potential PET-MAD-S 1.6 cooled 6 melts of about 101 atoms (starting temperature 3900 to 4100 K) at 85 to 90 K/ps, with its pressure corrected to DFT's, to 45% of their starting temperature, and then to 300 K in a few ps. VASP, in r²SCAN+rVV10 without spin, then relaxed each glass's atoms and volume at 0 K. Springs kept the hot anions from pairing. So fast a quench leaves more disorder than a real glass has, and the composition may really crystallise or unmix.", "cell": "Number 4 of 6. One cell's values scatter about the glass's.", "atoms_in_the_cell": {"La": 14, "O": 65, "Si": 4, "Zr": 18}, "structure": {"method": "A learned potential's quench, last relaxed in r²SCAN+rVV10 by our DFT code.", "cubic_cell_side_angstrom": 11.299, "positions_angstrom": {"La": [[2.19, 8.48, 7.32], [8.3, 1.94, 1.12], [2.17, 8.63, 2.76], [6.81, 4.81, 5.71], [4.9, 11.25, 1.77], [10.67, 8.88, 10.26], [10.44, 1.07, 9.45], [9.88, 10.57, 3.16], [9.83, 2.23, 6.01], [6.95, 6.05, 10.94], [4.17, 3.04, 11.16], [3.34, 5.32, 4.66], [9.82, 5.4, 7.71], [3.74, 8.85, 10.51]], "O": [[0.07, 9.48, 7.42], [7.27, 11.2, 0.87], [2.49, 1.62, 8.28], [10.06, 7.07, 6.0], [1.81, 2.15, 0.54], [4.91, 6.02, 6.49], [4.31, 0.81, 10.76], [8.18, 3.7, 7.18], [5.1, 2.94, 8.79], [6.17, 11.17, 4.09], [6.73, 3.43, 11.03], [5.37, 0.12, 7.0], [1.06, 2.26, 5.73], [7.7, 0.93, 6.08], [9.64, 0.12, 7.39], [6.13, 8.25, 4.84], [5.29, 4.58, 3.71], [3.51, 6.73, 8.82], [1.02, 10.63, 3.1], [4.28, 9.49, 3.42], [1.81, 7.37, 4.87], [2.75, 10.2, 1.06], [10.41, 6.57, 3.18], [9.1, 5.64, 1.06], [4.17, 6.88, 2.61], [5.37, 2.34, 2.0], [1.26, 4.73, 3.78], [7.55, 3.73, 2.67], [0.48, 10.88, 10.64], [7.94, 1.52, 8.95], [3.13, 4.54, 1.89], [9.79, 2.72, 10.82], [1.96, 1.81, 3.04], [3.22, 10.15, 8.75], [1.51, 8.05, 9.66], [9.93, 4.35, 4.95], [2.99, 10.71, 5.47], [8.78, 10.29, 9.61], [8.49, 8.12, 11.21], [9.43, 9.59, 5.45], [10.48, 0.7, 1.48], [10.93, 2.99, 8.01], [3.37, 3.92, 6.56], [11.12, 0.03, 5.33], [0.96, 4.78, 0.31], [6.07, 10.7, 9.37], [8.66, 4.87, 9.7], [8.48, 1.21, 3.65], [10.49, 3.64, 1.99], [4.64, 5.57, 0.11], [4.45, 8.65, 6.85], [2.55, 6.97, 0.64], [7.96, 6.18, 4.24], [5.6, 9.14, 0.95], [7.21, 9.19, 7.04], [7.64, 6.67, 6.93], [6.08, 8.04, 9.68], [0.84, 5.27, 6.74], [6.31, 2.46, 4.51], [10.63, 8.83, 1.44], [6.14, 5.37, 8.67], [2.49, 4.33, 9.21], [6.97, 6.86, 1.81], [11.05, 6.06, 9.73], [8.15, 8.8, 3.18]], "Si": [[3.67, 5.96, 1.34], [6.03, 3.3, 3.11], [10.43, 10.34, 6.47], [7.15, 1.05, 4.58]], "Zr": [[4.18, 0.57, 8.69], [8.21, 7.95, 5.4], [0.2, 6.1, 4.98], [1.62, 3.2, 7.43], [4.95, 10.02, 5.47], [5.94, 7.54, 7.71], [4.23, 4.87, 8.14], [7.41, 11.11, 7.85], [1.76, 6.06, 10.11], [5.93, 8.13, 2.83], [10.27, 4.61, 11.12], [9.08, 7.6, 1.84], [9.24, 4.84, 3.14], [1.26, 3.56, 2.07], [7.19, 9.73, 10.76], [7.17, 3.35, 9.07], [1.16, 0.34, 1.09], [1.66, 0.66, 4.65]]}}, "density": {"method": "The volume that VASP's r²SCAN+rVV10 gave after the learned potential's quench.", "known_error": "It was 4% from the measured density (root mean square) in 45 oxide glasses and dense films.", "g_per_cm3": 5.45}, "thermal_conductivity": {"method": "Calculated by the harmonic theory of Allen and Feldman, in r²SCAN+rVV10 without spin, by our plane-wave PAW DFT code. That relaxed the cell's atoms again at its volume, to 0.003 eV/Å, and found its force constants by perturbation theory, at 500 eV and Γ. They were interpolated to 4×4×4 wavevectors, with the long-ranged forces of the Born charges. A mode's diffusivity sums its couplings to the others by the heat flux, and we gave that sum's delta function a Gaussian's standard deviation of 1 meV, which is four spacings of the lower half of the modes. The modes have Bose–Einstein statistics, and the structure is frozen at every temperature. Anharmonicity, the long free paths of sound waves, any electrons' heat and a film's interfaces are left out.", "known_error": "It usually reads low, and it failed its check on films. For about 55 bulk oxide glasses at room temperature, it gave a median 0.8 of the measured value, and 0.65 to 1.1 for eight in ten. About a quarter of those were measured as diffusivities, which we multiplied by our own heat capacities. For 19 oxide and nitride films the median was 0.8 too, but that range was 0.5 to 1.6, and it predicted the changes between one laboratory's films no better than assuming none. In–Zn and In–Ga–Zn oxides read 0.45 to 0.75, and no oxide of Hf or Zr could be checked. Other temperatures are nearly unchecked, and the cold values can be much lower still, as Si₃N₄'s was at 100 K.", "at_300_k_w_per_m_k": 0.814, "along_x_y_and_z_at_300_k_w_per_m_k": [0.789, 0.84, 0.813], "by_temperature_w_per_m_k": {"100 K": 0.41, "150 K": 0.571, "200 K": 0.684, "250 K": 0.761, "300 K": 0.814, "400 K": 0.878, "500 K": 0.913, "600 K": 0.933}}, "dielectric_response": {"method": "Perturbation theory in r²SCAN+rVV10 by our DFT code, on a shifted 2×2×2 mesh, with the ions' part from the harmonic modes at Γ. One soft mode can dominate that part in a cell.", "known_error": "These weren't themselves checked against measurements. In 356 oxide cells both constants were a median 2% above those of a method in VASP, whose static constant erred by about 25% against measured oxides. That one was 1.6 to 1.8 times too high for five of nine films with much La or Zr, and only 0.4 to 0.6 of the four highest measured constants, those of Nb₂O₅, SrTa₂O₆, LaLuO₃ and a bismuth borate.", "electronic_dielectric_constant": 4.17, "static_dielectric_constant": 20.7, "mean_born_charges_e": {"La": 4.17, "O": -2.49, "Si": 3.45, "Zr": 4.99}}, "run_times": ["r²SCAN+rVV10 relaxation, perturbation theory with a field and Allen–Feldman sums in our DFT code (101 atoms): 672 s on 16 vCPUs (AMD EPYC)."]}